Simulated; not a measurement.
{"formula": "Ca2Zn4Al3", "space_group": "Cmce", "property": "electric field gradients and quadrupole couplings", "method": {"name": "r²SCAN", "program": "dft", "known_error": "In our tests on 74 crystals, 83 quadrupole couplings of various elements lay typically 10% from the measured ones, and within 25% four times in five, though small ones can be far off."}, "notes": ["The gradients are for atoms at rest. Vzz is the tensor's principal value of largest size. A coupling is the size of eQVzz/h, for the isotope's tabulated quadrupole moment Q (Stone, IAEA, INDC(NDS)-0833, 2021). A site's number counts its element's sites in the structure's order."], "caution": "Some of these results are doubtful; see the notes after them.", "values": {"sites": {"Ca": {"Vzz_1e21_V_per_m2": 1.1, "asymmetry": 0.12, "isotope": "43Ca", "quadrupole_coupling_size_MHz": 1.09, "highest_NQR_line_MHz": 0.233}, "Zn1": {"Vzz_1e21_V_per_m2": 1.67, "asymmetry": 0.98, "isotope": "67Zn", "quadrupole_coupling_size_MHz": 4.91, "highest_NQR_line_MHz": 1.3}, "Zn2": {"Vzz_1e21_V_per_m2": -1.69, "asymmetry": 0.28, "isotope": "67Zn", "quadrupole_coupling_size_MHz": 5.0, "highest_NQR_line_MHz": 1.48}, "Al1": {"Vzz_1e21_V_per_m2": 0.56, "asymmetry": 0.31, "Vzz_axis": "at 39° to its shortest bond (to Zn)", "isotope": "27Al", "quadrupole_coupling_size_MHz": 1.97, "highest_NQR_line_MHz": 0.58}, "Al2": {"Vzz_1e21_V_per_m2": 1.97, "asymmetry": 0.6, "Vzz_axis": "at 90° to its shortest bond (to Zn)", "isotope": "27Al", "quadrupole_coupling_size_MHz": 6.99, "highest_NQR_line_MHz": 1.98}}}, "structure": {"cell": {"a": 5.719, "b": 15.813, "c": 7.562}, "sites": [["Ca", "8f", 0, 0.101, 0.3953], ["Zn", "8e", 0.25, 0.4294, 0.25], ["Zn", "8f", 0, 0.17, 0.0101], ["Al", "4a", 0, 0, 0], ["Al", "8e", 0.25, 0.2646, 0.25]], "relaxed_in": "r²SCAN", "starting_structure": "a calculated one from the Alexandria database"}, "ground_state": {"method": "r²SCAN", "program": "dft", "energy_above_hull_meV_per_atom": 95, "magnetic_order": "none"}, "notes_on_the_results": {"notes": ["At Al1, a coarser mesh of k-points changes the gradient by 6%.", "By Löwdin's projections, Al1's p orbital along the axis of Vzz holds 1.05 electrons, and the two across it 1.09 each on average; Al2's p orbital along the axis of Vzz holds 0.83 electrons, and the two across it 1.01 each on average. These counts move charge from anions to cations, so they compare only between sites with like neighbours, and to about 0.03 electron. In our tests an imbalance of under 0.2 electron followed the gradient poorly.", "At Ca, Zn1 and Zn2, a coarser mesh of k-points may change the gradient by up to a quarter, or by 0.04 × 10²¹ V/m² where it is small.", "Where the asymmetry is near 1, Vzz's sign and axis say little."]}, "run_times": {"this_property": ["r²SCAN single point with electric field gradients, 2 runs (18 atoms): 19 s (576 k-points) and 19 s (320 k-points) on 16 vCPUs (Intel Xeon).", "r²SCAN single point (18 atoms, 320 k-points): 22 s on 16 vCPUs (Intel Xeon).", "Together these used 16 vCPU-minutes."]}}